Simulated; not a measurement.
{"formula": "K2NdHoTe4", "space_group": "P2/m", "property": "effective masses", "method": {"name": "r²SCAN+rVV10 without spin–orbit coupling or phonons, as the bare bands' conductivity masses, averaged over each edge's carriers at 300 K", "program": "Our DFT code and BoltzTraP2 26.3.1", "known_error": "We have no test with 4f electrons in the core, and in our tests against HSE06 with spin–orbit coupling, r²SCAN's mean masses were 8% off for the electrons of 12 semiconductors and 13% off for the holes of nine, which were mostly too light."}, "notes": ["A carrier's mass is the harmonic mean over directions.", "The distance to the next band is the least at one k-point, among the states within 0.1 eV of the edge.", "Spin–orbit coupling on its heavy atoms can change the masses markedly.", "Real 4f levels, which are left out, can lie within the gap, and then take the place of a band edge.", "Spin–orbit coupling splits a degenerate valence top, and can make the holes' density-of-states mass lighter.", "Coordinates of k are in the reciprocal axes of the conventional cell.", "The remaining notes are on the crystal's structure and ground state.", "Nd and Ho are calculated as trivalent, with their 4f electrons held in the core, so those moments and levels are left out. Their PAW files are pslibrary's, regenerated with an added f projector that was set by agreement with VASP.", "The gap in r²SCAN+rVV10 is typically 20 to 30% too narrow, by our tests.", "With spin–orbit coupling a gap in r²SCAN+rVV10 is usually too narrow, so it needn't be nearer the real one than the gap without.", "The ground state's values with spin–orbit coupling are our DFT code's without it, plus the changes that VASP finds in r²SCAN, since our DFT code can't add it with our PAW files that hold 4f electrons in the core."], "caution": "The crystal's structure or ground state is in some doubt; see the notes after the results.", "structure": {"cell": {"a": 7.815, "b": 4.508, "c": 8.515, "beta": 107.79}, "sites": [["K", "1a", 0, 0, 0], ["K", "1e", 0.5, 0.5, 0], ["Nd", "1f", 0, 0.5, 0.5], ["Ho", "1g", 0.5, 0, 0.5], ["Te", "2m", 0.2468, 0, 0.7164], ["Te", "2n", 0.2703, 0.5, 0.2878]], "relaxed_in": "r²SCAN+rVV10", "starting_structure": "a calculated one from the Alexandria database"}, "values": {"electron_mass_mₑ": 0.51, "electron_masses_by_direction_mₑ": {"along b": 0.41, "at 2° from a": 0.47, "at 2° from the normal to the ab plane": 0.79}, "electron_density_of_states_mass_mₑ": 0.97, "effective_density_of_conduction_states_at_300_K_per_cm3": 2.4e+19, "conduction_bottom_at": "zone-boundary point k = (0.5, 0.5, −0.5)", "distance_to_the_next_conduction_band_eV": 0.03, "hole_mass_mₑ": 0.52, "hole_masses_by_direction_mₑ": {"along a": 0.38, "along b": 0.38, "normal to the ab plane": 2.1}, "hole_density_of_states_mass_mₑ": 1.0, "effective_density_of_valence_states_at_300_K_per_cm3": 2.5e+19, "valence_top_at": "Γ", "distance_to_the_next_valence_band_eV": 0.0}, "ground_state": {"method": "r²SCAN+rVV10", "program": "our DFT code", "energy_above_hull_meV_per_atom": 4, "magnetic_order_without_4f_moments": "none"}, "notes_on_the_results": {"notes": ["The conduction band comes within 0.02 eV of its bottom at Γ too.", "Two bands meet at the valence top, to within 5 meV.", "The remaining notes are on the crystal's structure and ground state.", "The ground state's band edges weren't searched for again with spin–orbit coupling, so its gap with that may be too wide."]}, "run_times": {"this_property": ["Our DFT code, r²SCAN+rVV10 single point with band energies, 6 runs (8 atoms, 32 k-points): from 8 s (bands at 66 k-points) to 22 s (bands at 320 k-points) on 16 vCPUs (Intel Xeon), summing to 86 s.", "BoltzTraP2, band interpolation and Boltzmann transport (8 atoms, 5 bands, 636 irreducible k-points): 34 s on 4 vCPUs (Intel Xeon).", "Together these used 25 vCPU-minutes."]}}